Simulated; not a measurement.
{"material": "amorphous B₅₅Mg₂₉Ca₁₆ oxide", "family": "silicate glasses and oxynitrides", "design": {"base": "B", "second": "Mg", "second_percent": 29, "third": "Ca", "third_percent": 16, "fourth": null, "fourth_percent": 0, "nitrogen": 0}, "nominal_atomic_percent": {"B": 24.18, "Ca": 7.03, "Mg": 12.75, "O": 56.04}, "method": "One cell of this glass, which learned potentials quenched from the melt and DFT then relaxed. One cell's values scatter about the glass's. Springs kept the hot anions from pairing. So fast a quench leaves more disorder than a real glass has, and the composition may really crystallise or unmix. VASP then calculated the cells in r²SCAN+rVV10 at one k-point, without spin. A cell counts as relaxed if no force is over 0.15 eV/Å. A learned potential proposes how the ions follow a strain or a field, and directions in which it slides are pinned. That can leave one cell's modulus a fifth too high. The moduli are Voigt's averages, an upper bound. Neighbours are counted within 1.32 times the cation's usual distance to its three nearest anions, and their means are over the cations. The mean bond length averages each kind of bond's median. The formation energy is from the elements' crystals and molecules, whose runs had their own cutoff and k-meshes, with no correction. The electrons' responses are plain r²SCAN's. The spectrum is of independent electrons on a finer mesh, with the empty bands raised by HSE06's shift. Tauc's line is fitted where α is 30,000 to 200,000 per cm, and no gap is given where it ends well below the cells' lowest transitions. The index is at 633 nm, from ε∞ in a finite field, with that spectrum's dispersion.", "check_against_measurements": {"summary": "Against measurements on dense films and bulk glasses of oxides and oxynitrides, this method's mean error, and its root-mean-square error in a change, were: density 1% low and 5% (45 cases); Young's modulus 18% low and 21% (29 cases); index 1% high and 3% (34 cases); dielectric constant κ 3% low and 37% (76 cases); Tauc gap 13% low and 23% (31 cases, and 1 with no value). Over amorphous materials of all sorts, they were 1% high and 2% for 50 bond lengths, and 1% high and 13% for 53 coordination numbers. No formation energy or thermal conductivity was compared.", "properties": {"density": {"bar": "met", "least_change_taken_as_resolved": "12%"}, "Young's modulus": {"bar": "missed, with an error in a change of 21% (23% among films), against a bar of 11% and 64% for predicting no change", "least_change_taken_as_resolved": "26%"}, "refractive index": {"bar": "missed, with an error in a change of 4.1% among films, against a bar of 3.5% and 19% for predicting no change", "least_change_taken_as_resolved": "7%"}, "dielectric constant κ": {"bar": "missed, with an error in a change of 37% (45% among films), against a bar of 15% and 90% for predicting no change", "least_change_taken_as_resolved": "57%"}, "Tauc gap": {"bar": "missed, with an error in a change of 23%, against a bar of 9% and 39% for predicting no change", "least_change_taken_as_resolved": "26%"}, "mean bond length": {"bar": "missed, with an error in a change of 2.7% among films, against a bar of 2% and 22% for predicting no change", "least_change_taken_as_resolved": "4%"}, "mean coordination number": {"bar": "missed, with an error in a change of 13% (15% among films), against a bar of 10% and 69% for predicting no change", "least_change_taken_as_resolved": "17%"}}}, "atoms_in_the_cell": {"B": 24, "Ca": 7, "Mg": 13, "O": 56}, "density_g_per_cm3": 2.748, "youngs_modulus_gpa": 87.059, "mean_coordination": 4.432, "mean_bond_length_angstrom": 1.885, "formation_energy_ev_per_atom": -2.835, "bulk_modulus_gpa": 75.187, "shear_modulus_gpa": 33.304, "failures": [], "structure_from_the_learned_potential": {"cubic_cell_side_angstrom": 10.231, "positions_angstrom": {"B": [[7.343, 0.455, 1.553], [7.835, 4.293, 6.135], [6.529, 0.749, 7.456], [8.191, 9.298, 9.954], [8.861, 1.016, 5.598], [2.53, 8.385, 3.455], [4.727, 8.0, 4.191], [1.27, 2.531, 5.493], [4.178, 2.433, 3.875], [5.134, 5.363, 8.082], [8.899, 9.743, 3.553], [9.095, 5.812, 4.641], [5.361, 5.19, 2.234], [3.697, 8.332, 9.239], [2.948, 2.294, 10.012], [1.702, 9.074, 7.803], [5.896, 8.86, 0.348], [10.187, 4.681, 2.663], [1.514, 10.025, 1.379], [8.83, 1.522, 8.09], [0.248, 9.394, 9.589], [8.448, 4.805, 8.603], [1.417, 4.847, 6.545], [9.366, 6.388, 10.146]], "Ca": [[7.338, 7.445, 2.845], [7.34, 3.194, 3.409], [7.559, 7.743, 7.43], [6.036, 2.891, 9.945], [2.896, 6.954, 6.623], [2.318, 5.133, 9.93], [4.029, 3.131, 6.921]], "Mg": [[2.671, 5.491, 3.648], [6.717, 6.057, 0.1], [4.039, 0.541, 8.808], [0.178, 7.389, 1.896], [0.126, 8.309, 5.134], [5.258, 5.214, 5.059], [1.039, 1.78, 7.817], [3.77, 7.474, 1.492], [6.437, 0.25, 4.724], [1.451, 2.692, 2.358], [1.688, 0.714, 4.109], [4.283, 0.645, 1.968], [8.95, 2.714, 0.526]], "O": [[6.84, 9.915, 6.688], [1.061, 3.477, 6.511], [8.9, 6.943, 5.361], [2.758, 2.045, 8.648], [1.061, 8.408, 6.888], [7.354, 1.863, 1.425], [2.807, 9.733, 1.239], [3.109, 8.931, 8.047], [5.956, 8.467, 4.446], [8.644, 4.566, 4.995], [1.616, 5.552, 5.385], [0.927, 0.712, 2.173], [1.736, 5.331, 7.756], [3.257, 7.225, 9.783], [4.115, 6.877, 4.662], [5.351, 1.692, 3.829], [6.556, 4.048, 5.936], [0.419, 6.272, 0.26], [8.455, 6.828, 0.841], [1.142, 9.989, 8.699], [4.732, 9.13, 9.644], [9.429, 10.181, 4.822], [8.911, 6.116, 8.813], [4.045, 5.582, 2.151], [6.036, 10.046, 1.244], [1.998, 1.454, 5.986], [8.399, 10.1, 0.763], [5.741, 7.646, 1.074], [0.749, 2.502, 4.277], [0.603, 9.149, 0.633], [7.733, 0.032, 3.062], [2.048, 7.388, 2.67], [3.918, 8.742, 3.273], [9.618, 5.857, 3.319], [9.449, 1.157, 6.87], [4.013, 3.648, 4.517], [6.013, 4.576, 1.215], [7.852, 1.708, 5.146], [4.661, 4.334, 8.861], [6.133, 6.229, 8.454], [8.012, 4.122, 9.674], [9.455, 8.586, 3.169], [2.045, 2.978, 0.488], [5.292, 1.307, 7.582], [8.505, 4.326, 7.331], [9.414, 3.694, 2.159], [9.254, 9.023, 9.091], [1.294, 4.666, 2.553], [1.838, 9.018, 4.402], [4.127, 1.733, 0.259], [6.173, 5.46, 3.349], [3.143, 1.836, 3.169], [9.677, 1.943, 9.046], [7.487, 1.389, 8.299], [4.536, 5.495, 6.852], [7.007, 8.769, 9.591]]}}, "structure_relaxed_by_dft": {"cubic_cell_side_angstrom": 10.192, "positions_angstrom": {"B": [[7.326, 0.447, 1.549], [7.778, 4.223, 6.116], [6.517, 0.743, 7.439], [8.171, 9.255, 9.897], [8.851, 1.034, 5.576], [2.528, 8.343, 3.452], [4.718, 7.99, 4.175], [1.276, 2.522, 5.489], [4.139, 2.438, 3.857], [5.116, 5.355, 8.049], [8.896, 9.712, 3.533], [9.033, 5.772, 4.63], [5.333, 5.178, 2.23], [3.694, 8.303, 9.165], [2.933, 2.289, 10.0], [1.691, 9.07, 7.754], [5.88, 8.814, 0.328], [10.144, 4.651, 2.671], [1.51, 9.964, 1.372], [8.813, 1.536, 8.075], [0.256, 9.369, 9.536], [8.427, 4.769, 8.556], [1.381, 4.866, 6.528], [9.354, 6.356, 10.077]], "Ca": [[7.322, 7.428, 2.818], [7.298, 3.194, 3.359], [7.568, 7.722, 7.384], [6.012, 2.854, 9.904], [2.861, 6.953, 6.598], [2.329, 5.103, 9.887], [4.021, 3.124, 6.89]], "Mg": [[2.659, 5.472, 3.64], [6.696, 5.994, 0.087], [4.008, 0.546, 8.782], [0.173, 7.352, 1.876], [0.122, 8.232, 5.116], [5.227, 5.21, 5.049], [1.048, 1.803, 7.8], [3.744, 7.462, 1.456], [6.418, 0.273, 4.7], [1.421, 2.658, 2.369], [1.656, 0.682, 4.129], [4.274, 0.621, 1.982], [8.915, 2.716, 0.528]], "O": [[6.835, 9.879, 6.656], [1.089, 3.478, 6.502], [8.828, 6.901, 5.36], [2.765, 2.075, 8.622], [1.009, 8.386, 6.884], [7.327, 1.853, 1.407], [2.806, 9.683, 1.208], [3.106, 8.918, 7.973], [5.953, 8.452, 4.424], [8.574, 4.525, 4.975], [1.552, 5.579, 5.361], [0.92, 0.665, 2.198], [1.7, 5.356, 7.737], [3.246, 7.194, 9.701], [4.089, 6.872, 4.649], [5.33, 1.715, 3.806], [6.484, 4.012, 5.943], [0.439, 6.226, 0.256], [8.431, 6.812, 0.805], [1.164, 9.988, 8.674], [4.72, 9.101, 9.59], [9.428, 10.156, 4.804], [8.911, 6.079, 8.737], [4.018, 5.575, 2.129], [6.018, 9.989, 1.244], [2.017, 1.443, 5.982], [8.381, 10.05, 0.753], [5.718, 7.591, 1.047], [0.719, 2.473, 4.288], [0.6, 9.094, 0.617], [7.722, 0.04, 3.047], [2.037, 7.367, 2.643], [3.911, 8.731, 3.252], [9.56, 5.832, 3.31], [9.431, 1.184, 6.853], [3.963, 3.665, 4.485], [5.994, 4.528, 1.235], [7.834, 1.723, 5.127], [4.652, 4.329, 8.844], [6.138, 6.208, 8.396], [7.975, 4.132, 9.656], [9.431, 8.534, 3.164], [2.01, 2.957, 0.508], [5.278, 1.301, 7.564], [8.464, 4.229, 7.307], [9.378, 3.656, 2.164], [9.231, 8.992, 9.021], [1.29, 4.634, 2.573], [1.845, 8.951, 4.426], [4.109, 1.718, 0.285], [6.145, 5.468, 3.347], [3.11, 1.806, 3.174], [9.661, 1.959, 9.033], [7.472, 1.371, 8.295], [4.486, 5.485, 6.832], [6.986, 8.732, 9.531]]}}, "run_times": ["melt and quench on the learned potential PET-MAD-S 1.6 (with VASP's single points, to correct its pressure), 6 runs (98 to 100 atoms): 5,791 to 6,666 s each on 4 vCPUs (AMD EPYC).", "r²SCAN+rVV10 relaxation in VASP, 6 runs (98 to 100 atoms): 277 to 809 s each on 16 vCPUs (AMD EPYC).", "r²SCAN response to a field in VASP, 4 runs (98 to 100 atoms): 579 to 1,231 s each on 16 vCPUs (AMD EPYC, Intel Xeon).", "r²SCAN+rVV10 force constants in VASP, 4 runs (98 to 100 atoms): 622 to 729 s each on 16 vCPUs (AMD EPYC).", "r²SCAN+rVV10 elastic constants in VASP, 6 runs (98 to 100 atoms): 655 to 1,081 s each on 16 vCPUs (AMD EPYC).", "HSE06 levels in VASP, 4 runs (98 to 100 atoms): 110 to 197 s each on 16 vCPUs (AMD EPYC, Intel Xeon).", "r²SCAN optical spectrum in VASP, 4 runs (98 to 100 atoms): 312 to 647 s each on 16 vCPUs (AMD EPYC, Intel Xeon)."]}